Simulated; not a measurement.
{"formula": "AgNO3", "space_group": "P2_12_12", "property": "refractive index and optical absorption", "method": {"name": "r²SCAN by independent particles, moved to HSE06's gap, without excitons, local fields, phonons or spin–orbit coupling", "program": "dft", "known_error": "In our tests on 54 crystals with direct gaps over 1.2 eV, it missed the refractive index measured below the gap by 3% on average, while Abbe numbers were about a quarter too high, and absorption near the edge was often only half the measured."}, "notes": ["Local fields, which are strong in a molecule or a molecular ion, would lower the index most along its bonds, and can halve the birefringence.", "The onsets share the error of HSE06's gap. In our tests on 80 compounds of Cu or Ag, HSE06 missed the measured gap by 0.35 eV on average, and was usually too narrow.", "Coordinates of k are in the reciprocal axes of the conventional cell.", "The remaining notes are on the crystal's structure and ground state.", "r²SCAN puts Cu's and Ag's filled d levels too high, so such a compound's gap is typically 0.8 to 1.5 eV too narrow, and can close."], "structure": {"cell": {"a": 3.885, "b": 6.47, "c": 5.237}, "sites": [["Ag", "2a", 0, 0, 0.2063], ["N", "2b", 0, 0.5, 0.2873], ["O", "2b", 0, 0.5, 0.5278], ["O", "4c", 0.1747, 0.3682, 0.1681]], "relaxed_in": "r²SCAN", "starting_structure": "a calculated one from the Alexandria database"}, "values": {"refractive_index_at_long_wavelengths": 1.85, "electronic_permittivity": 3.43, "refractive_index_at_589_nm": 1.92, "refractive_index_at_589_nm_by_polarisation": {"along a": 1.76, "along b": 1.94, "along c": 2.04}, "birefringence_at_long_wavelengths": 0.239, "birefringence_at_589_nm": 0.273, "abbe_number": 17, "onset_of_direct_absorption_at_1_per_μm_eV": 3.91, "onset_above_band_gap_eV": 0.05, "onset_of_direct_absorption_at_10_per_μm_eV": 4.09, "direct_absorption_at_589_nm_per_μm": 0, "efficiency_of_an_ideal_solar_cell_0.5_μm_thick_by_direct_absorption_percent": 0.1}, "measured": ["Measured on AgNO3 (Pbca): refractive index 1.729 (at 589 nm).", "Measured on AgNO3 (Pbca): refractive index 1.744 (293 K)."], "ground_state": {"method": "r²SCAN", "program": "dft", "energy_above_hull_meV_per_atom": 26, "magnetic_order": "none"}, "notes_on_the_results": {"notes": ["Every transition is moved up by 1.32 eV, which makes the least direct gap 3.86 eV, as in HSE06. That is also its band gap.", "The transition across r²SCAN's least direct gap, at a point near k = (0.32, 0, 0), is weak: its Kane energy 2|p|²/m is 0.03 eV, as a mean over polarisations (0.09 along a, 0.00 along b and 0.00 along c). No transition at that point up to 3.0 eV higher has a mean Kane energy of 1 eV.", "The polarisations' onsets lie close together: their spread, from where one reaches 1 per μm to where all do, is 0.03 eV.", "Up to 11 eV, the mean ε₂, smoothed by 0.1 eV, has peaks of 4.3 at 4.5 eV, 2.9 at 5.4 eV and 3.1 at 7.1 eV.", "The remaining notes are on the crystal's structure and ground state.", "The crystal lies 26 meV per atom above another structure of this formula, one from the Materials Project in space group Pbca."]}, "run_times": {"this_property": ["HSE06 single point with band energies (10 atoms, 90 k-points, bands at 9 k-points): 10 s on 16 vCPUs (AMD EPYC).", "r²SCAN single point with independent-particle optics (10 atoms, 120 k-points, 60-point k-mesh for the optics, 72 bands, k·p interpolation between the k-points): 33 s on 4 vCPUs (Intel Xeon).", "r²SCAN single point with independent-particle optics (10 atoms, 120 k-points, 1 k-point for the optics, 17 empty bands): 16 s on 4 vCPUs (Intel Xeon).", "Together these used 5.9 vCPU-minutes."]}}